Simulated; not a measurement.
{"formula": "YBi(AsO4)2", "space_group": "I-4m2", "property": "Seebeck coefficient against doping and temperature", "of": {"carriers": "electrons"}, "method": {"name": "Boltzmann equation at a constant relaxation time, on HSE06's bands with spin–orbit coupling, as our own script fitted them to its levels and r²SCAN's", "program": "The DFT code and BoltzTraP2 26.3.1", "known_error": "In our only tests with gaps over 1 eV in r²SCAN, on three oxides and TiCoSb, whose gaps reach 2.2 eV, it fell short of all 14 measured coefficients, typically by a third."}, "notes": ["BoltzTraP2 interpolated the bands from 204 k-points that symmetry leaves distinct, and misses further points near the edges by about 1 meV.", "Each mass is that of one parabolic band with as many electrons and the same conductivity or Seebeck coefficient.", "The values without an axis are for grains of all orientations side by side.", "While one sign of carrier conducts, the coefficient depends on how the relaxation time changes with energy, and not on its length. The second set of values has scattering in proportion to the density of states, which in doped crystals missed measurements by more, nearly always falling short, and sometimes had the wrong sign.", "The highest power factor is sought among the dopings of 10¹⁷ to 10²¹ per cm³ that give the coefficient the carriers' own sign, and leave the Fermi level within 0.5 eV of the gap.", "Doping only moves the Fermi level in the static crystal's bands, which is crude at 10²¹ per cm³. Phonon drag and polarons are left out, and whether the crystal can be so doped or so heated isn't calculated.", "The remaining notes are on the crystal's structure and ground state.", "With spin–orbit coupling a gap in r²SCAN is usually too narrow, so it needn't be nearer the real one than the gap without."], "values": {"net_doping_per_cm3": [1e+18, 1e+19, 1e+20, 1e+21], "seebeck_coefficient_microvolt_per_K": {"300 K": [-527, -332, -154, -38], "600 K": [-621, -423, -231, -78], "900 K": [-674, -476, -281, -112]}, "seebeck_coefficient_with_scattering_by_density_of_states_microvolt_per_K": {"300 K": [-461, -268, -107, -11], "600 K": [-563, -366, -180, -31], "900 K": [-616, -418, -225, -58]}, "seebeck_coefficient_by_axis_microvolt_per_K": {"a": {"300 K": [-529, -333, -155, -37], "600 K": [-621, -423, -231, -76], "900 K": [-673, -475, -280, -110]}, "c": {"300 K": [-497, -302, -131, -61], "600 K": [-619, -422, -239, -114], "900 K": [-697, -500, -309, -145]}}, "conductivity_over_relaxation_time_1e18_per_ohm_m_s": {"300 K": [0.033, 0.33, 3.2, 26], "600 K": [0.031, 0.31, 3.0, 25], "900 K": [0.028, 0.28, 2.7, 23]}, "conductivity_over_relaxation_time_by_axis_1e18_per_ohm_m_s": {"a": {"300 K": [0.048, 0.48, 4.7, 38], "600 K": [0.044, 0.44, 4.4, 36], "900 K": [0.04, 0.4, 4.0, 33]}, "c": {"300 K": [0.0041, 0.04, 0.33, 3.1], "600 K": [0.0032, 0.032, 0.3, 3.2], "900 K": [0.0031, 0.031, 0.31, 3.2]}}, "fermi_level_above_the_conduction_band_bottom_eV": {"300 K": [-0.09, -0.03, 0.05, 0.25], "600 K": [-0.24, -0.12, 0.01, 0.23], "900 K": [-0.42, -0.24, -0.05, 0.21]}, "conductivity_mass_in_electron_masses": {"300 K": [0.85, 0.85, 0.87, 1.1], "600 K": [0.92, 0.92, 0.94, 1.1], "900 K": [1.0, 1.0, 1.0, 1.2]}, "seebeck_mass_in_electron_masses": {"300 K": [1.3, 1.3, 1.4, 1.3], "600 K": [1.3, 1.3, 1.4, 1.4], "900 K": [1.4, 1.4, 1.4, 1.4]}, "highest_power_factor_over_relaxation_time_1e10_W_per_m_K2_s": {"300 K": 7.8, "600 K": 19, "900 K": 31}, "doping_at_that_power_factor_per_cm3": {"300 K": 1e+20, "600 K": 3e+20, "900 K": 5e+20}, "seebeck_coefficient_at_that_power_factor_microvolt_per_K": {"300 K": -134, "600 K": -150, "900 K": -153}, "gap_of_these_bands_eV": 4.09}, "structure": {"cell": {"a": 7.176, "c": 6.371}, "sites": [["Y", "2a", 0, 0, 0], ["Bi", "2c", 0, 0.5, 0.25], ["As", "2b", 0, 0, 0.5], ["As", "2d", 0, 0.5, 0.75], ["O", "8i", 0.1764, 0, 0.676], ["O", "8i", 0.3171, 0, 0.0825]], "relaxed_in": "r²SCAN", "starting_structure": "a calculated one, made by putting other elements into a structure from the Materials Project or the Crystallography Open Database and relaxing it with the learned potential PET-OMat"}, "ground_state": {"method": "r²SCAN", "program": "dft", "energy_above_hull_meV_per_atom": 13, "magnetic_order": "none"}, "notes_on_the_results": {"notes": ["The bands are r²SCAN's, corrected by a fit to HSE06's own levels at 37 k-points. Near the edges the fit misses a point that is left out of it by about 1 meV, on average.", "The bands have a gap of 4.09 eV, against a gap of 3.33 eV in r²SCAN with spin–orbit coupling.", "Within 0.3 eV of their bottom, the conduction bands have minima at the zone-boundary point k = (0.5, 0.5, 0.5) (2 valleys, in one spin–orbit branch). Here k is in the reciprocal axes of the conventional cell. Valleys with a barrier of under 15 meV between them count as one. Where the coupling parts the spins, a valley that is named for a point may lie beside it.", "The remaining notes are on the crystal's structure and ground state.", "Without spin–orbit coupling, a wide gap in r²SCAN of an oxide of Bi is typically within about 10% of the measured edge of absorption."]}, "run_times": {"this_property": ["r²SCAN+SOC single point with band energies, 5 runs (12 atoms, 4×4×4 k-mesh): from 10 s (bands at 9 k-points) to 67 s (bands at 97 k-points) on 16 vCPUs, summing to 2.0 min.", "r²SCAN+SOC single point with band energies (12 atoms, 4×4×4 k-mesh, bands at 6 k-points): 15 s on 4 vCPUs (AMD EPYC).", "Gaussian-process model of a hybrid's correction to the bands, 3 runs: 1 to 2 s each on 4 vCPUs (Intel Xeon), summing to 4 s.", "HSE06+SOC single point with band energies, 2 runs (12 atoms, 3×3×3 k-mesh, light settings): 81 s (bands at 13 k-points) and 95 s (bands at 18 k-points) on 16 vCPUs.", "BoltzTraP2, band interpolation and Boltzmann transport (12 atoms, 4 bands, 204 irreducible k-points): 4 s on 4 vCPUs (Intel Xeon).", "BoltzTraP2, band interpolation and search for valleys (12 atoms, 4 bands, 204 irreducible k-points): 3 s on 4 vCPUs (Intel Xeon).", "Together these used 81 vCPU-minutes."]}}